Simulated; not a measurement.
{"formula": "Zr3Al", "space_group": "Pm-3m", "property": "the elastic constants, and the bulk, shear and Young's moduli", "method": {"name": "small strains, starting from the crystal as relaxed in PBE+D3", "program": "our DFT code", "run_in": "PBE+D3", "as_run": ["Our DFT code strained the relaxed crystal, in PBE+D3."], "in_general": "The cell is strained slightly along each independent direction, its atoms are relaxed, and the elastic constants are read from the stresses, in the ground state's own method and magnetic order. The moduli are Hill's means for a dense polycrystal at 0 K. They say how a perfect crystal gives at first, and nothing of when it yields or breaks. Our DFT code, VASP or ABINIT gives the forces and stresses, and our own scripts fit the constants to them. Outside our DFT code they also relax the atoms, and they correct VASP's stress for its cutoff."}, "notes": ["Our DFT code strained the relaxed crystal, in PBE+D3."], "structure": {"cell": {"a": 4.322}, "sites": [["Zr", "3c", 0, 0.5, 0.5], ["Al", "1a", 0, 0, 0]], "relaxed_in": "PBE+D3", "starting_structure": "a calculated one from the Materials Project"}, "values": {"bulk_modulus_in_GPa": 107, "shear_modulus_in_GPa": 60, "Young's_modulus_in_GPa": 152}, "notes_on_the_results": {"notes": ["Elastic constants in GPa (atoms relaxed under strains of about 2%): C₁₁ = 158, C₁₂ = 81.1, C₄₄ = 82.0.", "A polycrystal, by Hill's mean: bulk modulus 107 GPa, shear modulus 60.4 GPa, Young's modulus 152 GPa, Poisson's ratio 0.26."]}, "run_times": {"this_calculation": ["Our DFT code, PBE+D3 relaxation in a fixed cell for the elastic constants, 2 runs (4 atoms, 17×17×17 k-mesh, 1 step): 3 to 12 s each on 16 vCPUs."]}}